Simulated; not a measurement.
{"formula": "Sr2TiO4", "space_group": "I4/mmm", "property": "elastic stiffness", "method": {"name": "r²SCAN, from the stresses under strains of about 1% with the atoms relaxed, at 0 K", "program": "dft", "known_error": "In our tests of r²SCAN on semiconductors and insulators without moments, the bulk modulus was typically 6% from the measured one (167 crystals), and the shear modulus 4%, mostly too high (57)."}, "notes": ["The constants are the independent ones, in Voigt's notation, with x along a and y in the plane of a and b.", "The first three moduli are a polycrystal's, as Hill's means of Reuss's and Voigt's bounds, and they give the sound speeds and the Debye temperature. The hydrostatic bulk modulus is a single crystal's, in the limit of zero pressure. The minimum conductivity is Cahill's estimate of what vibrations alone would carry in the same solid fully disordered, at high temperature, and isn't the crystal's.", "An elastically stable crystal can still have unstable vibrations.", "The remaining notes are on the crystal's structure and ground state.", "The gap in r²SCAN is typically 20 to 30% too narrow, by our tests."], "caution": "The crystal's structure or ground state is in some doubt; see the notes after the results.", "structure": {"cell": {"a": 3.889, "c": 12.586}, "sites": [["Sr", "4e", 0, 0, 0.3547], ["Ti", "2a", 0, 0, 0], ["O", "4c", 0, 0.5, 0], ["O", "4e", 0, 0, 0.1578]], "relaxed_in": "r²SCAN", "starting_structure": "a measured one from the Crystallography Open Database"}, "values": {"bulk_modulus_GPa": 139, "shear_modulus_GPa": 82.5, "young_modulus_GPa": 207, "poisson_ratio": 0.25, "elastically_stable": true, "elastic_constants_GPa": {"C11": 265, "C12": 69.2, "C13": 83.6, "C33": 249, "C44": 72.9, "C66": 88.4}, "density_g_per_cm3": 5.01, "hydrostatic_bulk_modulus_GPa": 139, "bulk_modulus_bounds_GPa": [139, 139], "shear_modulus_bounds_GPa": [81.9, 83.0], "universal_anisotropy_index": 0.06, "bulk_over_shear_modulus": 1.69, "young_moduli_along_x_y_z_GPa": [230, 230, 207], "linear_compressibilities_along_x_y_z_per_TPa": [2.39, 2.39, 2.41], "longitudinal_sound_speed_km_per_s": 7.05, "transverse_sound_speed_km_per_s": 4.06, "mean_sound_speed_km_per_s": 4.51, "debye_temperature_K": 562, "minimum_lattice_thermal_conductivity_W_per_m_K": 1.5}, "measured": ["Measured: density 4.7 g/cm³."], "ground_state": {"method": "r²SCAN", "program": "dft", "energy_above_hull_meV_per_atom": 0, "magnetic_order": "none"}, "notes_on_the_results": {"notes": ["The remaining notes are on the crystal's structure and ground state.", "Learned potentials relaxed some other structures of this formula and put them higher, and DFT didn't calculate them, so one may still be lower."]}, "run_times": {"this_property": ["r²SCAN relaxation in a fixed cell for the elastic constants, 2 runs (7 atoms, 243 k-points, 5 steps): 12 to 13 s each on 16 vCPUs.", "r²SCAN relaxation in a fixed cell for the elastic constants, 3 runs (7 atoms, 243 k-points): from 20 s (3 steps) to 48 s (5 steps) on 4 vCPUs (Intel Xeon), summing to 1.8 min.", "Together these used 14 vCPU-minutes."]}}